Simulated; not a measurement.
{"formula": "Bi2P4O13", "space_group": "C2/c", "property": "point defect", "of": {"defect": "interstitial Li"}, "method": {"name": "r²SCAN supercell at one k-point, searched from several starting structures in PBEsol, corrected for its size, and set against HSE06's band edges", "program": "VASP 6.6.1, with our DFT code for the band edges and the permittivity, and pydefect 0.10.1 for the correction"}, "notes": ["Charges from +1 to −3 were calculated, in a supercell of 114 atoms whose images lie 12.0 Å apart. There, at one mean-value k-point, away from Γ, VASP relaxed twelve defect structures with PBEsol, and then, with r²SCAN, the best at each charge that the defect held. A relaxation stops, often at its first step in the second functional, once it is predicted to gain under 4 meV more in the first or 8 meV in the second, and that gain is counted. One that runs out of steps may have up to 50 meV left. The size correction (after Kumagai and Oba) uses a static permittivity of 10.0 to 17.5 by axis.", "Only its likeliest places were calculated, so a lower one may have been missed. Only the nearest neighbours are listed, so longer bonds may be left out. In such a compound of Bi, HSE06's gap may be too wide as well as too narrow, and the levels' depths err with it. The edges' error also passes into the formation energies of charged states, and of those with a shallow or localised carrier.", "The remaining notes are on the crystal's structure and ground state.", "With spin–orbit coupling a gap in r²SCAN is usually too narrow, so it needn't be nearer the real one than the gap without."], "caution": "Some of these results are doubtful; see the notes after them.", "values": {"host_band_gap_eV": 6.33, "stable_charges": null, "transition_levels": [{"charges": "+1/0", "above_valence_band_eV": 4.78, "below_conduction_band_eV": 1.55}, {"charges": "0/-1", "above_valence_band_eV": null, "below_conduction_band_eV": null}], "formation_energy_with_fermi_level_at_valence_band_top_eV": {"+1": -2.56, "0": 2.22, "-1": null}, "formation_energy_with_fermi_level_in_mid_gap_eV": 0.6, "growth_for_these_energies": {"favours_the_defect": "most", "chemical_potentials_from_elements_at_0_K_eV": {"Li": -2.96}, "in_equilibrium_with": ["elemental Bi", "solid BiPO₄ from the Materials Project", "solid LiBiP₄O₁₂ from the Materials Project"]}, "unpaired_electrons": {"+1": 0, "0": 1, "-1": 0}, "capture_of_a_carrier": {"charge_before": 0, "captures": "hole", "zero_phonon_line_eV": 4.78, "relaxation_energy_eV": 2.11, "mean_phonon_energy_meV": 45, "huang_rhys_factor": null, "classical_barrier_to_nonradiative_capture_eV": 0.85, "emission_peak_if_radiative_eV": 2.67, "emission_width_at_300_K_eV": 0.86}}, "structure": {"cell": {"a": 12.035, "b": 6.906, "c": 13.291, "beta": 106.4}, "sites": [["Bi", "8f", 0.1963, -0.0003, 0.0597], ["P", "8f", 0.0105, 0.3569, 0.3632], ["P", "8f", 0.2303, 0.4942, 0.1592], ["O", "4e", 0, 0.267, 0.25], ["O", "8f", 0.0018, 0.1941, 0.4343], ["O", "8f", 0.0966, 0.4994, 0.1569], ["O", "8f", 0.112, 0.4926, 0.3935], ["O", "8f", 0.1999, 0.0061, 0.7272], ["O", "8f", 0.2476, 0.1802, 0.9025], ["O", "8f", 0.249, 0.3276, 0.5988]], "relaxed_in": "r²SCAN", "starting_structure": "a measured one from the Crystallography Open Database"}, "ground_state": {"method": "r²SCAN", "program": "our DFT code", "energy_above_hull_meV_per_atom": 0, "magnetic_order": "none"}, "notes_on_the_results": {"notes": ["Aligned by the mean electrostatic potential, HSE06's valence-band top lies 0.78 eV below r²SCAN's, and its conduction-band bottom 0.23 eV above r²SCAN's, whose gap is 5.32 eV with the supercell's settings. These values leave out spin–orbit coupling, which narrows the ground state's gap by 1.00 eV. Unless it is said below, a deep level stays put while those edges move, so its depth changes by that edge's shift.", "At a charge of +1, it has 4 O at 1.97 to 2.25 Å. At a charge of 0, with one unpaired electron and 86% of the atoms' spin on one Bi, it has 3 O at 1.84 to 2.05 Å, and one Bi atom has moved 0.9 Å away from it. At a charge of −3, it has 2 O at 1.86 to 2.19 Å, and one Bi atom has moved 1.6 Å off its site.", "At a charge of −1 it or the atoms near it can rearrange, but the best such structure that was found misses being stable by 0.44 eV where it comes nearest: it has 3 O at 2.09 to 2.20 Å, and one Bi atom has moved 1.1 Å towards it.", "From its element at 0 K, whatever else that would form, it costs 2.96 eV less.", "At a charge of 0 the defect can capture a hole from the valence-band top, which frees 4.78 eV. The atoms then move, by 11.9 amu^½ Å in mass-weighted distance, and give 2.11 eV to phonons, so the emission peaks at 2.67 eV. Of that relaxation, 0.39 eV is the correction for the cell's size, mostly for the ions' polarisation beyond it. The motion and its forces are only those within the cell. By the forces that set off that motion, the phonons' mean energy is 45 meV, and so the Huang–Rhys factor is 47. That makes the band 0.72 eV wide at half its height in the cold, and 0.86 eV at 300 K. The two states' parabolas cross 0.85 eV up, which is the classical barrier to capture without light. Any error in HSE06's gap passes into these energies. Stiff modes rule the phonons' mean energy, and far softer ones the atoms' motion, so that Huang–Rhys factor can't be trusted. The hole is taken from its band's edge, though by this method it first traps itself in this crystal, by 0.93 eV, which would lower the zero-phonon line by as much. In our tests in GaN, this method's emission peaks were 0.15 to 0.9 eV too low.", "At a charge of −3 the defect has more electrons than its kind usually holds. The extra electrons may be trapped on the host's atoms beside it, and no run shows whether they would be lower if trapped far away.", "The closed shell at a charge of −1 came out unstable beside a stable open one, from whose structure it wasn't started. So a lower form or spin of it may have been missed, and its energy and levels aren't settled. A charge more negative than 0 would be unusual for this defect, and isn't counted. Whether a charge more negative than −1 is stable isn't known, since that turns on an energy that this method can't give.", "These numbers aren't settled, and are only for information. The charges that came out stable are +1, 0 and −3. With the Fermi level at the valence-band top, the formation energy came out at 8.18 eV at a charge of −1, 13.32 eV at −2 and 18.80 eV at −3. Counted from the valence-band top, the runs put the level (0/−3) at 5.53 eV.", "O₂ is taken as no richer than at 1000 K and 1 bar, and all else is at 0 K. With the Fermi level less than 2.56 eV above the valence-band top its energy is below zero, so it would form until it had pushed the Fermi level back.", "The remaining notes are on the crystal's structure and ground state.", "Without spin–orbit coupling, a wide gap in r²SCAN of an oxide of Bi is typically within about 10% of the measured edge of absorption."], "on_the_method": {"known_error": "This sort of defect wasn't checked systematically, but donors' levels deeper than 0.1 eV were 0.4 eV from measured ones on average, and anion vacancies' 0.6 eV; formation energies were 0.5 eV off for Schottky and Frenkel pairs, nearly all in halides, and a like calculation of neutral oxygen vacancies was 0.8 eV off."}}, "run_times": {"this_property": ["Our DFT code, r²SCAN single point (38 atoms, 24 k-points): 23 s on 4 vCPUs (AMD EPYC).", "Our DFT code, r²SCAN single point (38 atoms, 72 k-points): 15 s on 16 vCPUs (AMD EPYC).", "Our DFT code, HSE06 single point with band energies (38 atoms, 15 k-points, bands at 5 k-points): 4.8 min on 16 vCPUs (AMD EPYC).", "Our DFT code, r²SCAN single point with band energies (38 atoms, 50 k-points, bands at 4 k-points): 34 s on 4 vCPUs (Intel Xeon 6975P-C).", "Our DFT code, r²SCAN DFPT Γ-point phonons, permittivity and Born charges with their ground state (38 atoms, 24 k-points, further k-points of its own for the field's response): 2.4 min on 16 vCPUs (AMD EPYC).", "pydefect, finite-size charge corrections, 16 runs: 2 to 4 s each on 4 vCPUs, summing to 36 s.", "Its runs, timed or not, include those on the perfect crystal, and any on an element, but not those behind its hull of competing phases."]}}